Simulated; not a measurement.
{"formula": "K3Tl3MgBr8", "space_group": "R-3m", "property": "orbital make-up of the electronic states", "method": {"name": "r²SCAN+rVV10, with Löwdin's projections of the states", "program": "our DFT code", "known_error": "In our tests on 61 crystals, our DFT code and VASP agreed within 0.05 eV on a centre and 1 point on a share nine times in ten, but another choice of orbitals often changes a share by 10 to 60% of itself, and typically moves a centre by 0.1 eV, or by 0.3 for an early metal's d and 0.7 for a metal's p."}, "notes": ["Our DFT code projects the states on free atoms' orbitals, made orthogonal by Löwdin's method, and our own script averages over energy, so counts and shares are approximate.", "A shell's centre is the mean energy of the middle 80% of its filled states, over all its element's atoms, and its marks are the means around their 10% and 90% points. Its count includes its share of the bonds, so a formally empty shell has one too.", "Energies are from the valence-band top, and states are counted down to −17 eV. A shell may have gaps between its marks, so its centre is a mean and needn't be a level. Weight in a distant band can pull a mark far out, and the centre too.", "The shares of the highest filled and the lowest empty state are means over any states that are degenerate with them. Those within 0.3 eV can differ, since a flatter band nearby can outweigh that state.", "The rest of the states lies in shells that aren't named, such as most elements' outer s, or in no orbital, as between the atoms. Most metals' empty p shells aren't projected on, so their neighbours' counts and shares take in part of that weight.", "These states are calculated without spin–orbit coupling, which would split Br 4p and Tl 6p.", "The remaining notes are on the crystal's structure and ground state.", "Without spin–orbit coupling, the gap in r²SCAN+rVV10 of a halide of Tl or Pb is typically about 10% too narrow.", "With spin–orbit coupling a gap in r²SCAN+rVV10 is usually too narrow, so it needn't be nearer the real one than the gap without."], "values": {"filled_shells": {"K 3p": {"electrons_per_atom": 6.0, "centre_eV": -12.37, "lower_mark_eV": -12.5, "upper_mark_eV": -12.3}, "Tl 6s": {"electrons_per_atom": 2.0, "centre_eV": -3.45, "lower_mark_eV": -4.5, "upper_mark_eV": -0.3}, "Tl 6p": {"electrons_per_atom": 0.8, "centre_eV": null, "lower_mark_eV": null, "upper_mark_eV": -1.4}, "Br 4p": {"electrons_per_atom": 5.6, "centre_eV": -1.6, "lower_mark_eV": -2.9, "upper_mark_eV": -0.7}}, "shares_within_0.3_eV_of_the_valence_band_top_percent": {"Br 4p": 73, "Tl 6s": 25, "the rest": 1}, "shares_within_0.3_eV_of_the_conduction_band_bottom_percent": {"Tl 6p": 74, "Br 4p": 7, "the rest": 18}, "shares_of_the_highest_filled_state_percent": {"Br 4p": 76, "Tl 6s": 24, "the rest": 1}, "shares_of_the_lowest_empty_state_percent": {"Tl 6p": 60, "Br 4p": 1, "the rest": 39}}, "structure": {"cell": {"a": 9.134, "c": 22.757}, "sites": [["K", "9d", 0.5, 0, 0.5], ["Tl", "9e", 0.5, 0, 0], ["Mg", "3b", 0, 0, 0.5], ["Br", "6c", 0, 0, 0.2473], ["Br", "18h", 0.1408, 0.8592, 0.5688]], "relaxed_in": "r²SCAN+rVV10", "starting_structure": "a calculated one from the Alexandria database"}, "ground_state": {"method": "r²SCAN+rVV10", "program": "our DFT code", "energy_above_hull_meV_per_atom": 41, "magnetic_order": "none"}, "notes_on_the_results": {"notes": ["Part of Tl 6p lies far down, among the s bands, which pull its lower mark down to −13.9 eV, and can pull its centre too, which comes out at −3.90 eV, so neither is given as a value.", "The highest energy at which K 3p holds most of the states is −12.21 eV, and the next band begins 2.25 eV above that."]}, "run_times": {"this_property": ["Our DFT code, r²SCAN+rVV10 single point with density of states (15 atoms, 4×4×4 k-mesh, 8×8×8 k-mesh for the density of states): 30 s on 16 vCPUs (AMD EPYC)."]}}